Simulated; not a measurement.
{"formula": "Ca2Ni4RuGe3", "space_group": "P-4m2", "property": "magnetic ground state among collinear orders", "method": {"name": "r²SCAN", "program": "dft", "known_error": "On metals of V to Ni other than oxides and halides in our tests, it told rightly whether a magnet has a net moment or is an antiferromagnet in 82 of 96, made strong magnets' net moments 14% too large on average, and gave moments to 13 of 22 that have no magnetic order. Its competing phases and elements may have used any of our builds. Put on one zero, their energies agreed within 0.13 meV per atom in nine of ten, but about one magnetic run in fifty ended in another state."}, "notes": ["The moments are spins alone, and a site's is that within a sphere whose radius is about 0.4 of its atom's shortest bond.", "A label such as Ni3 counts that element's sites, in the structure's order.", "Plain r²SCAN's moments in the antiferromagnetic metals that we tested were about right where the measured ones are large, but 1 to 2 μB too high where those are about 2 μB or less. Plain r²SCAN also gives moments, small or large, to many metals that have no magnetic order."], "caution": "Some of these results are doubtful; see the notes after them.", "values": {"magnetic_order": "antiferromagnetic", "kind_of_order_is_decided_in_this_method": true, "net_moment_μB_per_formula_unit": 0.0, "site_moments_μB": {"Ni3": [0.33, -0.33], "Ru": [0.97, -0.97]}, "list_of_orders": [{"order": "the ground state's order (spins opposed in none of the Ni3–Ni3 pairs at 4.00 Å, none of the Ru–Ru pairs at 4.00 Å and all of the Ni3–Ni3 pairs at 7.82 Å)", "energy_meV_per_magnetic_atom": -15.2}, {"order": "parallel spins", "energy_meV_per_magnetic_atom": 0}, {"order": "spins opposed in all of the Ru–Ru pairs at 4.00 Å (no moment on Ni and 0.5 μB on Ru)", "energy_meV_per_magnetic_atom": 46}]}, "structure": {"cell": {"a": 4.011, "c": 9.92}, "sites": [["Ca", "2g", 0, 0.5, 0.2481], ["Ni", "1a", 0, 0, 0], ["Ni", "1b", 0.5, 0.5, 0], ["Ni", "2g", 0, 0.5, 0.6335], ["Ru", "1c", 0.5, 0.5, 0.5], ["Ge", "1d", 0, 0, 0.5], ["Ge", "2g", 0, 0.5, 0.8727]], "relaxed_in": "r²SCAN", "starting_structure": "a calculated one from the Alexandria database"}, "ground_state": {"method": "r²SCAN", "program": "dft", "energy_above_hull_meV_per_atom": 74}, "notes_on_the_results": {"notes": ["By their coarse meshes of k-points, the list's energies can be several meV off.", "Spins are parallel out to 8.97 Å, and opposed in all of the Ru–Ru pairs at 9.92 Å and in all at 10.70 Å. The spins form alternating (001) layers, 9.9 Å apart.", "This is the lowest state found from eight collinear starts. The list's distances and energies, per Ru, are from rougher runs with fewer k-points, on the structure relaxed from parallel spins. With the two compared states relaxed and with the full k-points, this state lies 16.4 meV per Ru below parallel spins. The list leaves out further states, from +54 up.", "The ground state leaves out spin–orbit coupling, which is strong on Ru, and can change or remove the moments, and with them the order and any gap."]}}